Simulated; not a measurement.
{"formula": "La4Y11S22", "space_group": "C2/m", "property": "relaxed structure and formation energy", "method": {"name": "r²SCAN", "program": "dft", "known_error": "On compounds other than oxides and halides in our tests, it missed measured formation enthalpies by 0.06 eV per atom and volumes by 1.6% on average. Its competing phases and elements may have used any of our builds. Put on one zero, their energies agreed within 0.13 meV per atom in nine of ten, but about one magnetic run in fifty ended in another state."}, "notes": ["A learned potential took the relaxation's first steps, and DFT finished it. No distortion of lower symmetry was looked for, except any that an order of spins or orbitals brings, so the crystal may be unstable against one.", "The hull is built from a list of measured and predicted phases of these elements, in the same method. Most of those were relaxed by a learned potential and then loosely by DFT, which in a few left the potential's cell as it was.", "In our tests the cohesive energies of 22 transition metals missed by 0.4 eV per atom on average, and a compound carries its elements' errors in proportion.", "The states at the Fermi level are averaged over about 0.1 eV.", "A label such as La1 counts that element's sites, in the structure's order.", "The formation energy is relative to double hcp La, hcp Y (ferromagnetic in r²SCAN, unlike the real metal; the moments lower that metal by about 40 meV per Y atom) and orthorhombic S₈.", "Our list of phases has no other structure of this formula, so none was compared."], "values": {"formation_energy_eV_per_atom": -2.46, "energy_above_hull_meV_per_atom": 0, "cohesive_energy_eV_per_atom": 5.87, "band_gap_eV": 0.0, "states_at_fermi_level_per_eV_per_atom": 0.07, "unenhanced_sommerfeld_coefficient_mJ_per_K2_per_mol_of_atoms": 0.17, "density_g_per_cm3": 4.13, "volume_Å3_per_atom": 24.33, "magnetic_order": "none", "dimensions_of_bonding": 3, "is_polar": false, "nearest_neighbours_Å": {"Y–S": 2.67, "La–S": 2.94}, "neighbours": {"La1 and La2": "8 S at 2.94 to 3.37 Å", "Y1, Y2, Y4, Y5 and Y6": "6 S at 2.67 to 2.80 Å [YS₆ octahedron, angles 81 to 109°]", "Y3": "7 S at 2.71 to 2.90 Å", "S1, S6 and S7": "4 Y at 2.67 to 2.86 Å", "S2 and S8": "2 Y at 2.79 to 2.89 Å and 3 La at 2.94 to 3.01 Å", "S3 and S9": "3 Y at 2.73 to 2.80 Å and 2 La at 3.04 to 3.09 Å", "S4": "3 Y (2 at 2.67 and 1 at 2.77 Å) and 1 La at 2.96 Å", "S5": "3 Y (2 at 2.78 and 1 at 2.90 Å) and 2 La at 3.02 Å", "S10": "3 Y at 2.67 Å and 1 La at 3.37 Å", "S11": "3 Y (2 at 2.74 and 1 at 2.75 Å) and 2 La at 3.06 Å"}, "shortest_distances_of_other_pairs_Å": {"La–Y": 3.87, "La–La": 3.99, "Y–Y": 3.99}, "lowest_mixture_of_other_formulas": [{"formula": "La10Y9S27", "space_group": "C2/m", "share_of_atoms": 0.414, "formation_energy_eV_per_atom": -2.5, "structure_is_by_analogy": true}, {"formula": "Y2S3", "space_group": "Ia-3", "share_of_atoms": 0.405, "formation_energy_eV_per_atom": -2.408, "structure_is_by_analogy": true}, {"formula": "LaY3S6", "space_group": "P2_1/m", "share_of_atoms": 0.18, "formation_energy_eV_per_atom": -2.453, "structure_is_from": "the Materials Project"}], "energy_above_that_mixture_meV_per_atom": -6}, "structure": {"cell": {"a": 39.468, "b": 3.992, "c": 11.433, "beta": 91.72}, "sites": [["La", "4i", 0.1046, 0, 0.0105], ["La", "4i", 0.3672, 0, 0.349], ["Y", "2a", 0, 0, 0], ["Y", "4i", 0.0701, 0, 0.3597], ["Y", "4i", 0.2025, 0, 0.9413], ["Y", "4i", 0.2637, 0, 0.3518], ["Y", "4i", 0.3418, 0, 0.7001], ["Y", "4i", 0.4618, 0, 0.2707], ["S", "4i", 0.0079, 0, 0.2406], ["S", "4i", 0.0874, 0, 0.7525], ["S", "4i", 0.1354, 0, 0.4509], ["S", "4i", 0.1688, 0, 0.1504], ["S", "4i", 0.1893, 0, 0.6905], ["S", "4i", 0.2551, 0, 0.1192], ["S", "4i", 0.2799, 0, 0.5901], ["S", "4i", 0.3499, 0, 0.0927], ["S", "4i", 0.4069, 0, 0.788], ["S", "4i", 0.4429, 0, 0.4926], ["S", "4i", 0.4534, 0, 0.0312]], "relaxed_in": "r²SCAN", "before_relaxation": {"source": "a calculated one from the Materials Project", "space_group": "C2/m", "cell": {"a": 39.505, "b": 3.993, "c": 11.447, "beta": 91.56}, "sites": [["La", "4i", 0.1042, 0, 0.0115], ["La", "4i", 0.3672, 0, 0.3469], ["Y", "2a", 0, 0, 0], ["Y", "4i", 0.0696, 0, 0.3605], ["Y", "4i", 0.2021, 0, 0.942], ["Y", "4i", 0.2639, 0, 0.3519], ["Y", "4i", 0.3423, 0, 0.6988], ["Y", "4i", 0.4621, 0, 0.2712], ["S", "4i", 0.0078, 0, 0.239], ["S", "4i", 0.0875, 0, 0.7516], ["S", "4i", 0.1348, 0, 0.4536], ["S", "4i", 0.1683, 0, 0.1513], ["S", "4i", 0.1888, 0, 0.6917], ["S", "4i", 0.2553, 0, 0.1188], ["S", "4i", 0.2799, 0, 0.5901], ["S", "4i", 0.3506, 0, 0.0913], ["S", "4i", 0.4071, 0, 0.7879], ["S", "4i", 0.4454, 0, 0.4951], ["S", "4i", 0.4531, 0, 0.0311]]}}, "notes_on_the_results": {"notes": ["Through its 8 S, each La shares faces with 2 La and 1 Y, edges with 2 La and 6 Y, and corners with 6 Y. Through its 6 to 7 S, each Y shares a face with 0 to 1 La, edges with 1 to 3 La and 4 to 6 Y, and corners with 2 to 4 La and 2 to 5 Y.", "The Y₂S₃ in the mixture lies 9 meV per atom below a measured form, which is in space group P2_1/m (COD 4030479).", "The relaxed crystal is itself among the listed phases, one from the Materials Project, and the Materials Project or the COD lists a sample in its space group.", "No lower state came from starting with parallel spins.", "Its Fermi level lies about 0.5 eV above a gap of about 1.3 eV, with 1 electron between them for every 37 atoms."]}, "run_times": {"relaxation_and_ground_state": ["The learned potential PET-MAD, first guess at the structure, which DFT may not use (37 atoms): 10 s on 4 vCPUs (Intel Xeon).", "r²SCAN single point, 5 runs (37 atoms): from 13 s (45 k-points, light settings) to 45 s (160 k-points) on 16 vCPUs (AMD EPYC), summing to 2.1 min.", "r²SCAN relaxation (37 atoms, 60 k-points, 7 steps): 46 s on 16 vCPUs (AMD EPYC).", "r²SCAN single point (37 atoms, 160 k-points, spin-polarised): 69 s on 16 vCPUs (AMD EPYC).", "r²SCAN single point with band energies (37 atoms, 60 k-points, bands at 111 k-points): 69 s on 16 vCPUs (AMD EPYC).", "Together these used 83 vCPU-minutes."]}}